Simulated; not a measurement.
{"formula": "YInSn2", "space_group": "P4/mmm", "property": "optical response and colour of a metal", "method": {"name": "r²SCAN", "program": "dft", "known_error": "In our tests on 21 metals, its reflectance near 633 nm missed the measured one by 4 percentage points in the median, but by 19 to 28 in copper, TiN and AuAl₂, and in an earlier test by 38 in VN."}, "notes": ["The spectrum is that of independent particles, without local fields or spin–orbit coupling. The free electrons' damping isn't calculated, but taken as 0.1 eV. The transitions between bands are smeared by 0.1 eV, and their lifetimes, which would smooth peaks and dips, are left out.", "A reflectance is a flat surface's at normal incidence, and the colour is that of its mirror reflection in daylight. They and ε are means over polarisations. The film is free-standing and has that mean ε, and the sunlight is AM1.5G. The sphere is far smaller than the wavelength, and a value for a range is a mean over photon energy.", "The lowest plasmon is taken as the first energy at which ε₁ rises through zero with an ε₂ under 2, or under 5 if that zero is sharp. The strongest peak of energy loss can lie far higher. Over 8 eV ε₁ often grazes zero, so the plasmon can be many eV wide, and another zero could have counted. Its energy hasn't been tested against measurement.", "The remaining notes are on the crystal's structure and ground state.", "r²SCAN puts grey tin, the reference for Sn, about 0.1 eV per atom too far below white tin, the metal (against the real difference in Mehl et al., arXiv:2010.07168). So a metal's formation energy can be about 0.1 eV too high for each Sn atom, as our fit to measured intermetallics also finds, with a wide scatter. That changes its energy above the hull only where elemental Sn is a competing phase."], "structure": {"cell": {"a": 4.733, "c": 4.548}, "sites": [["Y", "1a", 0, 0, 0], ["In", "1c", 0.5, 0.5, 0], ["Sn", "2e", 0, 0.5, 0.5]], "relaxed_in": "r²SCAN", "starting_structure": "a calculated one from the Alexandria database"}, "values": {"unscreened_plasma_energy_of_free_electrons_eV": 7.07, "least_unscreened_plasma_energy_over_polarisations_eV": 6.93, "polarisation_of_plasmon_and_onset": "none, as they are those of the mean ε", "lowest_plasmon_eV": 13.27, "interband_onset_eV": null, "reflectance_percent": {"450 nm": 68, "550 nm": 71, "633 nm": 73, "650 nm": 74}, "permittivity_at_633_nm": {"ε1": -18, "ε2": 23}, "interband_ε2": {"0.5 eV": 95, "0.75 eV": 64, "1 eV": 44, "1.25 eV": 35, "1.5 eV": 32, "2 eV": 22, "3 eV": 12, "5 eV": 6.3}, "plasmonic_quality_−ε1/ε2_at_633_nm": 0.76, "colour_CIELAB": {"L*": 88, "a*": 1, "b*": 2, "C*": 3}, "sunlight_absorbed_by_an_opaque_piece_percent": 25, "daylight_through_a_10_nm_film_percent": 19, "width_of_hyperbolic_range_eV": 0.0, "absorption_of_a_small_sphere_in_water_um2_per_um3": {"400 to 700 nm": 12, "700 to 1350 nm": 2.8}, "mean_interband_ε2_from_800_to_2500_nm": 50}, "ground_state": {"method": "r²SCAN", "program": "dft", "energy_above_hull_meV_per_atom": 36, "magnetic_order": "none"}, "notes_on_the_results": {"notes": ["The free electrons' plasma energy is 7.07 eV (7.1 across c and 6.9 along c). With the transitions between bands, the lowest plasmon lies at 13.27 eV, where the mean ε₁ rises through zero and ε₂, with the free electrons' part, is 0.18.", "The mean ε₂ of the transitions between bands is already over 1 at 0.3 eV, the lowest energy that is looked at, so no onset is given. A clear window, in which it stays under 1 just above the plasmon, is looked for only where the plasmon lies under 5 eV.", "At 633 nm, depending on the polarisation, it reflects 76% across c and 68% along c, a contrast of 8 points.", "The absorption of a small sphere of it in water has no strong, clear peak between 0.5 and 5 eV, but rises to 74 μm² per μm³ by 5 eV. The sphere's plasmon needs ε₁ near −3.5 and a small ε₂."]}, "run_times": {"this_property": ["r²SCAN single point with independent-particle optics (4 atoms, 588 k-points, 294-point k-mesh for the optics, 61 bands, k·p interpolation between the k-points): 34 s on 4 vCPUs (AMD EPYC)."]}}